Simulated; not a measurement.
{"property": "adsorption energy", "adsorbate": "N2", "adsorbate_name": "nitrogen", "adsorbate_formula": "N2", "surface": "bare Cu(111)", "series": ["Adsorption of light diatomic gases on bare Cu(111), changing the molecule", "Adsorption of N2 on the close-packed faces of bare metals, changing the metal", "Adsorption of N2 on the metals, nitrides and oxides that meet in selective deposition, changing the surface"], "definition": "The energy of the slab with one adsorbate, less those of the relaxed clean slab and the free adsorbate, so that a negative one means binding. It has no zero-point, thermal or spin–orbit term.", "method": "Plane-wave PAW DFT, with a dipole correction and Gaussian smearing of 0.2 eV, extrapolated to none. r²SCAN+rVV10 relaxed the slabs at a cutoff of 570 eV with a shifted 2×2 mesh, and their energies are single points with a shifted 4×4 mesh. rev-vdW-DF2, vdW-DF2 and RPBE each relaxed the lowest structure and its references again, with no search of its own (so a looser form may be lower in it) and with the slab scaled to its own lattice, at 510 eV (570 for vdW-DF2). The free adsorbate is in a box, at Γ with 0.01 eV of smearing. The DFT code's cutoffs are the middle of a smooth edge, and its single points have its search for lower electronic states. The slab's runs have no spin.", "slab": "The slab was cut from the bulk crystal, with 4 atomic layers. The lowest 2 are held at the bulk's places. Its cell has 64 Cu, and one adsorbate on one side, which is 1.14 per nm².", "search": "The learned potential PET-MAD with D3 and another learned potential proposed poses from 208 starts and 24 further moves. DFT took a few steps in 10 trials, and went on to relax 4. The search was for the whole molecule, and didn't look for its reactions, whose products may lie much lower. Starts were put in contact, so a barrier may lie between the gas and a structure here.", "known_errors": "Against 16 measured energies of NH₃ and small organic molecules on Cu, Ag, Au and Pt, r²SCAN+rVV10 failed our check. It missed them by 0.22 eV on average (31% of their mean), always binding too strongly, and changes between like cases by 0.22 eV (42%). The other methods' errors in the energies were 11% in rev-vdW-DF2, 34% in vdW-DF2 and 55% in RPBE (4 cases). Against the RPA on its own structures, on Cu, Ru, Mo and TiN, r²SCAN+rVV10 bound molecules more strongly by 0.42 eV on average (44%, in 38 cases), and atoms and radicals by 0.45 eV (12%, in 17). rev-vdW-DF2 did so by 21% and 13%. In 70 random cases, two searches that were at least as thorough as this one differed by over 0.05 eV in five (by up to 1.2 eV, or about 50%), and in a sixth only one of them found a minimum with the molecule whole. So a lower structure is missed in a few per cent or more. In 25 cases, 1.3 to 2 times the area moved the energy by 0.02 eV on average (1%), and 0.19 at most. On ten metallic faces two more held layers moved CO's and O's energies by 0.06 eV on average (2%), and by 0.13 at most.", "adsorption_energy_eV": {"r²SCAN+rVV10": -0.12, "rev-vdW-DF2": -0.03, "vdW-DF2": -0.09, "RPBE": -0.01}, "agreement": "The 4 functionals agree on the sign. They span 0.11 eV, or 92% of r²SCAN+rVV10's value.", "in_r²SCAN+rVV10": {"geometry": {"about": "A bond here is a distance within 0.4 Å of the sum of two covalent radii, or 0.3 Å with H.", "binding": "1 of its N is bonded to 1 Cu of the surface.", "bonds_to_the_surface": {"adsorbate N to surface Cu": {"ang": [1.97], "bond_index_ICOBI": [0.2]}}, "height_of_its_lowest_N_over_the_outermost_Cu_ang": 2.11, "its_most_changed_bonds_free_and_adsorbed_ang": {"N–N": [[1.092, 1.101]]}, "largest_move_in_the_slab_but_for_H_ang": {"Cu": 0.14}, "shortest_distance_to_its_periodic_images_ang": 10.07}, "parts_of_the_energy_eV": {"straining_the_slab": 0.06, "straining_the_adsorbate": 0.01, "joining_the_two_in_those_shapes": -0.19}, "rVV10's_term_within_the_whole_eV": -0.14, "bader_charges_e": {"net_on_the_adsorbate's_atoms": -0.11, "at_its_closest_bonds_before_and_after": {"adsorbate N": [0.0, -0.2], "surface Cu": [-0.03, 0.18]}}, "dipole_of_the_free_adsorbate_debye": 0.0, "work_function_clean_and_covered_eV": [4.93, 4.7], "d_band_centre_of_the_clean_site_from_the_fermi_level_eV": {"Cu": -2.6}, "vibrations": {"about": "Harmonic and unscaled. The slab is fixed but for atoms bonded to the adsorbate (unless 6.5 or more times as heavy as their partner), so some modes are partly the slab's. The zero-point change is with all of it fixed. The adsorbed list has only modes with over 12% of their kinetic energy on the adsorbate. Modes against the surface are rough, and those under 100 cm⁻¹ aren't listed.", "free_per_cm": [2430], "adsorbed_per_cm": [2300, 224, 214, 210, 114], "change_of_zero_point_energy_on_adsorption_eV": 0.04}, "other_relaxed_structures": [{"binding": "No atom of it is within bonding distance of the surface, and it has no ordinary hydrogen bond.", "energy_from_the_same_zero_eV": -0.1}], "structure": {"about": "In Å, from the slab's nearest atom, with z along the outward normal.", "cell_ang": [[10.07, 0.0, 0.0], [-5.035, 8.721, 0.0], [0.0, 0.0, 23.0]], "adsorbate": ["N 0.00 0.00 1.97", "N 0.00 -0.01 3.08"], "nearest_atoms_of_the_slab": ["Cu 0.00 0.00 0.00", "Cu 1.27 -2.20 -0.16", "Cu -1.27 -2.20 -0.16", "Cu 2.54 0.00 -0.16", "Cu 1.27 2.20 -0.16", "Cu -1.27 2.21 -0.15", "Cu -2.54 0.00 -0.15", "Cu -1.23 0.71 -2.14", "Cu 0.01 -1.44 -2.14", "Cu 1.25 0.71 -2.14"]}}, "as_the_other_functionals_relaxed_it": {"rev-vdW-DF2": {"lattice_longer_by_percent": 1.3, "bond_from_its_N_to_Cu_ang": 2.0}, "vdW-DF2": {"lattice_longer_by_percent": 5.4, "binding": "No atom of it is within bonding distance of the surface, and it has no ordinary hydrogen bond.", "distance_from_its_N_to_Cu_ang": 3.51}, "RPBE": {"lattice_longer_by_percent": 3.2, "binding": "No atom of it is within bonding distance of the surface, and it has no ordinary hydrogen bond.", "distance_from_its_N_to_Cu_ang": 4.57}}, "orbital_levels_from_the_vacuum_eV": {"about": "An empty level within 1.2 eV of the vacuum is left out.", "r²SCAN+rVV10": {"free_adsorbate": {"highest_filled": -10.7, "lowest_empty": -1.54}}}, "runs_below": "They are those on the slab with its adsorbate, and any that ran out of memory. The references' had like inputs, and are left out with their warnings. The first steps were stopped after six on purpose, which the DFT code can call a failure.", "run_times": ["relaxations with a learned potential, and not DFT (66 atoms): 8 s on one shared H100.", "search for poses with the learned potential PET-MAD-S 1.6.0 and D3 (66 atoms): 368 s on 16 vCPUs (Intel Xeon).", "r²SCAN+rVV10 first steps from several poses in the DFT code, 3 runs (66 atoms): 287 to 813 s each on 8 vCPUs (AMD EPYC).", "r²SCAN+rVV10 relaxation, 3 runs (66 atoms): 65 to 98 s each on 8 vCPUs (AMD EPYC).", "r²SCAN+rVV10 forces at displaced structures, for vibrations, in the DFT code (66 atoms): 965 s on 8 vCPUs (AMD EPYC).", "r²SCAN+rVV10 single point, 3 runs (66 atoms): 420 to 713 s each on 8 vCPUs (AMD EPYC).", "rev-vdW-DF2 relaxation (66 atoms): 95 s on 8 vCPUs (AMD EPYC).", "rev-vdW-DF2 single point (66 atoms): 128 s on 8 vCPUs (AMD EPYC).", "vdW-DF2 relaxation (66 atoms): 615 s on 8 vCPUs (AMD EPYC).", "vdW-DF2 single point (66 atoms): 78 s on 16 vCPUs (AMD EPYC).", "RPBE relaxation (66 atoms): 212 s on 8 vCPUs (AMD EPYC).", "RPBE single point (66 atoms): 51 s on 16 vCPUs (AMD EPYC)."]}